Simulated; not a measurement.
{"formula": "Y3IrPt2In3", "space_group": "P-62m", "property": "orbital make-up of the electronic states", "method": {"name": "r²SCAN, with Löwdin's projections of the states", "program": "our DFT code", "known_error": "In our tests on 61 crystals, our DFT code and VASP agreed within 0.05 eV on a centre and 1 point on a share nine times in ten, but another choice of orbitals often changes a share by 10 to 60% of itself, and typically moves a centre by 0.1 eV, or by 0.3 for an early metal's d and 0.7 for a metal's p."}, "notes": ["Our DFT code projects the states on free atoms' orbitals, made orthogonal by Löwdin's method, and our own script averages over energy, so counts and shares are approximate.", "A shell's centre is the mean energy of the middle 80% of its filled states, over all its element's atoms, and its marks are the means around their 10% and 90% points. Its count includes its share of the bonds, so a formally empty shell has one too.", "Energies are from the Fermi level, and states are counted down to −12 eV, or −17 for Y 4d, In 5s and In 5p. A shell may have gaps between its marks, so its centre is a mean and needn't be a level. Weight in a distant band can pull a mark far out, and the centre too.", "Densities of states are of both spins, and are converged to about 5%, except beside narrow peaks and in dips. Those at the Fermi level are averaged over about 0.1 eV, so beside a steep edge they take in its tail.", "The rest of the states lies in shells that aren't named, such as most elements' outer s, or in no orbital, as between the atoms. Most metals' empty p shells aren't projected on, so their neighbours' counts and shares take in part of that weight.", "The d shell of Y is wide enough to take in part of the neighbours' states, so its weight in the filled states and at the Fermi level can be too high.", "These states are calculated without spin–orbit coupling, which would split In 5p, Ir 5d and Pt 5d."], "values": {"filled_shells": {"Y 4d": {"electrons_per_atom": 2.0, "centre_eV": -2.61, "lower_mark_eV": -5.7, "upper_mark_eV": -0.2}, "Ir 5d": {"electrons_per_atom": 8.1, "centre_eV": -2.36, "lower_mark_eV": -4.0, "upper_mark_eV": -1.1}, "Pt 5d": {"electrons_per_atom": 9.0, "centre_eV": -3.39, "lower_mark_eV": -4.2, "upper_mark_eV": -2.4}, "In 5s": {"electrons_per_atom": 1.1, "centre_eV": -6.02, "lower_mark_eV": -8.1, "upper_mark_eV": -1.9}, "In 5p": {"electrons_per_atom": 2.2, "centre_eV": -2.84, "lower_mark_eV": -5.9, "upper_mark_eV": -0.4}}, "states_at_the_fermi_level_per_eV_per_atom": 0.74, "mean_states_per_eV_per_atom_in_ranges_from_the_fermi_level": {"−1.5 to 0 eV": 0.51, "−0.3 to 0 eV": 0.68, "0 to 0.3 eV": 0.75, "0 to 1.5 eV": 0.44}, "shares_at_the_fermi_level_percent": {"Y 4d": 45, "In 5p": 29, "Ir 5d": 7, "Pt 5d": 6, "In 5s": 2, "the rest": 12}, "states_at_the_fermi_level_per_eV_per_atom_of_its_element": {"Y 4d": 0.99, "Ir 5d": 0.48, "Pt 5d": 0.19, "In 5s": 0.034, "In 5p": 0.63}}, "structure": {"cell": {"a": 7.558, "c": 3.931}, "sites": [["Y", "3f", 0.4034, 0, 0], ["Ir", "1a", 0, 0, 0], ["Pt", "2d", "1/3", "2/3", 0.5], ["In", "3g", 0.745, 0, 0.5]], "relaxed_in": "r²SCAN", "starting_structure": "a calculated one from the Open Quantum Materials Database"}, "ground_state": {"method": "r²SCAN", "program": "our DFT code", "energy_above_hull_meV_per_atom": 0, "magnetic_order": "none"}, "notes_on_the_results": {"notes": ["Within 1.5 eV of the Fermi level the density of states, per eV and atom and averaged over about 0.1 eV, is highest (0.78) at +0.05 eV. It stays above half of that from −0.68 to +0.72 eV. Within 1.5 eV of the Fermi level it is lowest (0.25) at +1.20 eV."]}, "run_times": {"this_property": ["Our DFT code, r²SCAN single point with density of states (9 atoms, 324 k-points, 1,700-point k-mesh for the density of states): 24 s on 16 vCPUs (AMD EPYC)."]}}